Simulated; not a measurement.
{"material": "amorphous SiO₂/largely crystalline HfO₂ with an oxide layer of 75% Dy and 25% Gd", "family": "dipole layers between amorphous silica and largely crystalline hafnia", "design": {"dopant": "Gd", "codopant": "Dy", "share": 75}, "added_cations_1e14_per_cm2": {"Dy": 5.44, "Gd": 1.81}, "method": "Learned potentials made this structure. NEP89 quenched the two films, and PET-MAD relaxed them, and then, with every mass set to 25 u, melted the middle of the stack at 5000 K, held it at 3200 K for 4.5 ps, cooled it to 1400 K in 9 ps and then to 100 K, and relaxed it. r²SCAN in VASP at 420 eV (PAW, Γ point, dipole correction) then relaxed it for up to 12 steps, towards 0.12 eV/Å. Atoms tagged 0 stayed where the potentials put them, and those tagged 2 moved as one body. A threshold shift is the vacuum step of a blank, which is the same stack with a layer of HfO₂, less this stack's. The learned potential is poor for open 4f shells, so it melted Y in place of Dy, and only the DFT relaxation tells the two apart. There Dy is trivalent, with its 4f electrons held in the core, so their levels are left out of the gap. The learned potential is poor for open 4f shells, so it melted Y in place of Gd, and only the DFT relaxation tells the two apart. There Gd is trivalent, with its 4f electrons held in the core, so their levels are left out of the gap. Our DFT code has no PAW file of Eu, Gd or Yb with 4f in the core, so VASP calculated these cells. The undoped ones are our DFT code's.", "check_against_measurements": "This method missed its check: for six elements, differences between mean shifts were 0.32 V off, where 0.25 was allowed and predicting no change gives 0.44. That supports a large change's direction, and not its size. The other quantities are unchecked. Measured with Dy alone, in other stacks: about −0.25 V from a 1 nm cap, of which an unknown share reached the interface (Van Elshocht et al., Journal of Vacuum Science and Technology B 27, 209, 2009). Measured with Gd alone, in other stacks: about −0.35 V from a cap of unknown dose, though +0.11 V without the gate's silicon overlayer (Caraveo-Frescas et al., Applied Physics Letters, 2012).", "limits": "There is no silicon channel, gate metal or fixed charge, and the layer was put at the interface by hand. The potentials have no explicit long-range electrostatics. PET-MAD's energies favour large dipoles more than r²SCAN's do, so it probably exaggerates differences between layers. The slab's free faces can set its gap. The melt's height is fixed by an assumed volume for each oxide, which the added thickness mostly repeats.", "note": "This is one small glass. Its step scatters from glass to glass by 0.6 to 1.2 V, depending on the layer, so only the mean of many is a prediction. A state's shares are of its weight inside VASP's PAW spheres, and another division would give other shares.", "caution": "Some of these results are doubtful; see the notes after them.", "zero_of_the_shifts": "The blank only adds HfO₂ to HfO₂, which should shift nothing, yet its vacuum step lies 0.26 ± 0.05 V from that of the stack with no layer, for an unknown cause. So the zero of these shifts is unsure by about that much, and those from the blank were mostly more negative than the measured ones.", "threshold_shift_of_all_cells_V": {"mean": -0.451, "standard_error": 0.075, "cells": 128, "mean_from_the_stack_with_no_layer": -0.186}, "r2SCAN": {"vacuum_step_hafnia_less_silica_eV": -1.534, "slab_gap_eV": 4.277, "highest_filled_state_shares": {"Si": 0.0, "O": 0.95, "Hf": 0.01, "Dy": 0.03, "Gd": 0.0}, "lowest_empty_state_shares": {"Si": 0.0, "O": 0.14, "Hf": 0.86, "Dy": 0.0, "Gd": 0.0}, "threshold_shift_V": -0.249, "largest_force_left_eV_per_angstrom": 0.238, "dopants": {"Dy": {"effective_coordination_number": 5.38, "oxygen_bond_angstrom": 2.267, "share_of_its_oxygens_on_Si": 0.76, "share_of_its_oxygens_on_Hf": 0.28}, "Gd": {"effective_coordination_number": 5.45, "oxygen_bond_angstrom": 2.305, "share_of_its_oxygens_on_Si": 0.55, "share_of_its_oxygens_on_Hf": 0.64}}, "Si_O_Si_bridges": 37, "oxygens_on_one_Si": 22, "O_O_bonds": 0}, "structure_from_the_learned_potentials": {"cell_angstrom": [10.5, 10.5, 29.0], "elements": "Si Si Si O O Si O Si O O O O O Si O Si O Si O O O Si O O Si O O O O O Si Si Si O Si Si O Si O O O O Si O Si O O O O O Si Si O O O Si Si O O O Si O O Si O O O O O O O O O O Hf O Hf Hf Hf O O Hf O O O O O O Hf Hf O Hf Hf O O Hf Hf O O Hf Hf Hf O O O Hf O Hf O Hf Hf O O O O O Hf O O Hf O O O O O O O O O O Hf O O O O O Hf O O Hf O O O Hf O Dy O O O O O Dy Gd O O O Dy Dy O Gd O Dy Dy O", "tags": "01111111100001010101110111110010001100111110011111000000000100001001011121112222112112211221212212122121211122121112112211112121121122212122222111111111111111111111", "positions_angstrom": [[6.223, 4.49, 6.524], [6.056, 4.186, 9.634], [8.463, 2.541, 10.486], [4.061, 2.414, 12.732], [8.515, 1.756, 11.941], [1.329, 5.763, 10.668], [0.954, 5.061, 9.252], [1.322, 4.71, 15.249], [1.037, 6.312, 15.37], [4.187, 0.811, 5.874], [7.568, 8.087, 5.976], [6.368, 3.982, 8.052], [7.666, 4.291, 5.776], [3.722, 7.41, 11.403], [9.73, 7.758, 7.457], [5.834, 2.569, 16.519], [4.166, 2.169, 8.068], [7.616, 0.317, 12.252], [9.373, 4.705, 7.711], [8.573, 9.695, 12.811], [6.558, 0.767, 13.378], [0.995, 10.132, 13.195], [4.89, 8.663, 6.329], [9.758, 0.575, 18.147], [7.862, 5.632, 14.593], [6.003, 5.744, 9.83], [7.824, 7.436, 10.759], [6.98, 10.406, 10.803], [3.679, 10.112, 8.167], [10.27, 10.38, 7.184], [7.463, 0.128, 9.267], [9.988, 9.17, 8.198], [6.169, 7.696, 6.784], [6.127, 0.39, 8.349], [6.452, 7.275, 9.964], [3.856, 2.434, 11.083], [9.416, 6.224, 5.427], [9.2, 7.764, 5.922], [9.818, 3.32, 10.117], [0.707, 5.032, 11.93], [2.872, 8.684, 10.812], [7.856, 4.214, 13.85], [1.333, 8.783, 10.411], [8.571, 9.499, 8.875], [10.389, 3.931, 8.723], [5.196, 7.808, 10.878], [8.295, 1.512, 9.258], [7.256, 3.574, 10.526], [0.612, 7.314, 10.72], [8.091, 5.571, 16.242], [9.216, 4.729, 6.081], [3.746, 9.859, 6.547], [6.428, 7.874, 8.408], [5.076, 3.48, 5.919], [2.205, 9.547, 6.007], [0.645, 10.102, 5.851], [0.906, 2.618, 6.182], [0.977, 9.071, 8.818], [0.717, 1.18, 5.379], [2.294, 2.637, 10.872], [3.995, 2.358, 6.448], [5.842, 6.102, 6.486], [2.51, 2.918, 6.056], [4.596, 0.791, 8.83], [4.397, 1.016, 10.412], [0.59, 2.769, 7.802], [10.373, 3.712, 5.505], [0.665, 9.764, 11.543], [10.183, 8.895, 5.156], [3.704, 7.153, 13.022], [4.735, 3.598, 10.356], [2.941, 6.104, 10.749], [9.761, 4.625, 22.022], [4.065, 6.286, 15.86], [8.292, 4.721, 18.116], [2.646, 6.141, 18.165], [1.012, 0.49, 22.315], [6.261, 8.398, 23.412], [2.757, 3.152, 23.414], [6.261, 9.872, 22.023], [6.371, 0.459, 18.181], [9.726, 2.027, 19.575], [6.26, 1.9, 21.829], [1.018, 0.673, 20.125], [3.142, 8.98, 18.734], [4.509, 1.855, 23.787], [1.01, 1.86, 23.787], [4.501, 1.026, 20.116], [6.376, 1.843, 19.662], [9.76, 3.154, 23.414], [2.762, 9.875, 22.028], [9.798, 7.314, 19.692], [6.257, 3.15, 23.414], [3.147, 3.727, 18.884], [1.011, 7.108, 23.788], [9.764, 8.403, 23.416], [4.476, 10.162, 17.666], [2.761, 1.902, 21.829], [7.981, 8.401, 19.76], [4.51, 0.488, 22.314], [4.508, 5.737, 22.308], [8.106, 9.754, 18.256], [6.264, 7.148, 21.825], [4.498, 6.336, 20.22], [8.006, 1.855, 23.785], [1.124, 9.808, 18.351], [5.018, 3.834, 15.814], [2.662, 1.947, 19.69], [8.011, 7.105, 23.781], [1.01, 5.742, 22.311], [6.299, 7.084, 19.649], [1.006, 4.302, 23.841], [9.868, 8.578, 18.077], [0.931, 3.149, 19.91], [2.488, 4.41, 14.132], [4.509, 4.296, 23.835], [1.125, 4.61, 18.528], [1.019, 5.938, 20.197], [9.766, 1.904, 21.831], [2.761, 8.401, 23.414], [7.848, 8.783, 16.509], [5.591, 3.039, 18.092], [0.979, 8.462, 19.921], [8.04, 0.698, 20.164], [8.009, 4.298, 23.837], [8.021, 5.865, 19.95], [9.763, 9.875, 22.027], [5.708, 8.49, 18.348], [1.964, 4.196, 16.67], [6.26, 4.622, 22.022], [2.698, 7.307, 19.743], [1.357, 8.996, 16.525], [4.512, 7.103, 23.781], [2.759, 7.152, 21.827], [9.771, 7.154, 21.828], [0.088, 3.744, 14.746], [8.009, 5.737, 22.31], [2.682, 0.816, 17.998], [2.757, 4.624, 22.026], [8.01, 0.487, 22.314], [4.513, 9.545, 23.839], [8.009, 9.547, 23.84], [1.013, 9.55, 23.844], [4.151, 4.856, 17.464], [7.918, 3.179, 19.499], [4.545, 5.152, 14.01], [4.916, 1.265, 16.136], [6.016, 5.806, 18.004], [8.937, 6.744, 14.102], [7.402, 2.502, 16.166], [6.39, 6.323, 14.408], [8.817, 2.468, 14.477], [4.52, 0.663, 14.044], [9.879, 3.473, 17.989], [0.426, 8.767, 13.936], [2.605, 10.074, 13.609], [9.33, 7.805, 12.24], [9.944, 7.822, 15.904], [4.459, 9.172, 15.9], [6.02, 7.491, 16.29], [0.406, 1.12, 13.501], [2.619, 8.03, 14.99], [1.36, 3.111, 12.713], [9.947, 5.961, 18.16]]}, "structure_after_r2SCAN": {"cell_angstrom": [10.5, 10.5, 29.0], "elements": "Si Si Si O O Si O Si O O O O O Si O Si O Si O O O Si O O Si O O O O O Si Si Si O Si Si O Si O O O O Si O Si O O O O O Si Si O O O Si Si O O O Si O O Si O O O O O O O O O O Hf O Hf Hf Hf O O Hf O O O O O O Hf Hf O Hf Hf O O Hf Hf O O Hf Hf Hf O O O Hf O Hf O Hf Hf O O O O O Hf O O Hf O O O O O O O O O O Hf O O O O O Hf O O Hf O O O Hf O Dy O O O O O Dy Gd O O O Dy Dy O Gd O Dy Dy O", "tags": "01111111100001010101110111110010001100111110011111000000000100001001011121112222112112211221212212122121211122121112112211112121121122212122222111111111111111111111", "positions_angstrom": [[6.223, 4.49, 6.524], [6.04, 4.191, 9.617], [8.444, 2.517, 10.434], [4.356, 2.523, 12.639], [8.606, 1.7, 11.847], [1.339, 5.838, 10.548], [0.973, 5.058, 9.174], [1.239, 4.61, 14.839], [0.986, 6.211, 14.96], [4.187, 0.811, 5.874], [7.568, 8.087, 5.976], [6.368, 3.982, 8.052], [7.666, 4.291, 5.776], [3.738, 7.433, 11.251], [9.73, 7.758, 7.457], [5.694, 2.598, 16.19], [4.166, 2.169, 8.068], [7.707, 0.266, 12.198], [9.373, 4.705, 7.711], [8.624, 9.582, 12.66], [6.738, 0.757, 13.384], [0.904, 10.116, 13.076], [4.89, 8.663, 6.329], [9.618, 0.612, 17.58], [7.753, 5.463, 14.142], [6.004, 5.74, 9.86], [7.868, 7.411, 10.642], [6.98, 10.445, 10.771], [3.679, 10.112, 8.167], [10.27, 10.38, 7.184], [7.47, 0.136, 9.235], [9.988, 9.17, 8.198], [6.169, 7.696, 6.784], [6.127, 0.39, 8.349], [6.468, 7.268, 9.928], [3.892, 2.476, 11.072], [9.416, 6.224, 5.427], [9.2, 7.764, 5.922], [9.833, 3.311, 10.138], [0.595, 5.175, 11.778], [2.911, 8.746, 10.739], [7.85, 4.001, 13.505], [1.371, 8.858, 10.367], [8.571, 9.499, 8.875], [10.389, 3.931, 8.723], [5.223, 7.864, 10.803], [8.308, 1.526, 9.179], [7.22, 3.522, 10.503], [0.676, 7.378, 10.617], [7.889, 5.512, 15.796], [9.216, 4.729, 6.081], [3.746, 9.859, 6.547], [6.428, 7.874, 8.408], [5.076, 3.48, 5.919], [2.205, 9.547, 6.007], [0.645, 10.102, 5.851], [0.906, 2.618, 6.182], [0.977, 9.071, 8.818], [0.717, 1.18, 5.379], [2.31, 2.613, 10.937], [3.995, 2.358, 6.448], [5.842, 6.102, 6.486], [2.51, 2.918, 6.056], [4.596, 0.791, 8.83], [4.401, 1.035, 10.412], [0.59, 2.769, 7.802], [10.373, 3.712, 5.505], [0.649, 9.865, 11.404], [10.183, 8.895, 5.156], [3.668, 7.094, 12.83], [4.675, 3.65, 10.269], [2.954, 6.147, 10.554], [9.622, 4.651, 21.464], [3.964, 6.202, 15.443], [8.14, 4.686, 17.614], [2.478, 6.163, 17.641], [0.874, 0.516, 21.758], [6.122, 8.424, 22.854], [2.618, 3.178, 22.857], [6.122, 9.898, 21.465], [6.261, 0.426, 17.714], [9.592, 2.032, 19.025], [6.122, 1.926, 21.272], [0.882, 0.681, 19.6], [3.031, 9.0, 18.297], [4.37, 1.881, 23.23], [0.872, 1.886, 23.23], [4.363, 0.985, 19.588], [6.252, 1.815, 19.167], [9.622, 3.18, 22.857], [2.624, 9.901, 21.471], [9.658, 7.312, 19.163], [6.119, 3.176, 22.856], [2.98, 3.776, 18.476], [0.872, 7.134, 23.23], [9.625, 8.429, 22.859], [4.375, 10.122, 17.236], [2.622, 1.928, 21.271], [7.833, 8.368, 19.218], [4.372, 0.514, 21.756], [4.37, 5.763, 21.75], [7.998, 9.748, 17.748], [6.125, 7.174, 21.268], [4.354, 6.313, 19.666], [7.868, 1.881, 23.228], [1.01, 9.819, 17.882], [4.902, 3.821, 15.443], [2.533, 1.956, 19.154], [7.873, 7.131, 23.223], [0.871, 5.768, 21.754], [6.169, 7.065, 19.117], [0.868, 4.328, 23.283], [9.741, 8.638, 17.643], [0.787, 3.124, 19.371], [2.306, 4.22, 13.662], [4.371, 4.322, 23.278], [0.988, 4.611, 18.03], [0.867, 5.936, 19.662], [9.628, 1.93, 21.273], [2.623, 8.427, 22.857], [7.754, 8.735, 16.055], [5.352, 3.03, 17.747], [0.854, 8.444, 19.41], [7.938, 0.683, 19.64], [7.87, 4.324, 23.279], [7.904, 5.853, 19.44], [9.624, 9.901, 21.47], [5.551, 8.453, 17.844], [1.922, 4.12, 16.246], [6.121, 4.648, 21.465], [2.555, 7.311, 19.212], [1.263, 8.864, 16.172], [4.374, 7.129, 23.223], [2.621, 7.178, 21.27], [9.633, 7.18, 21.271], [-0.061, 3.697, 14.458], [7.871, 5.763, 21.752], [2.558, 0.805, 17.494], [2.619, 4.65, 21.468], [7.872, 0.513, 21.757], [4.374, 9.571, 23.282], [7.871, 9.573, 23.282], [0.874, 9.576, 23.287], [4.0, 4.87, 17.049], [7.781, 3.146, 18.98], [4.394, 4.916, 13.572], [4.853, 1.262, 15.77], [5.923, 5.778, 17.524], [8.862, 6.583, 13.763], [7.299, 2.641, 16.018], [6.276, 6.107, 13.859], [8.732, 2.316, 14.37], [4.526, 0.559, 13.732], [9.752, 3.499, 17.489], [0.396, 8.662, 13.686], [2.514, 10.072, 13.415], [9.395, 7.702, 12.054], [9.868, 7.642, 15.592], [4.39, 9.158, 15.461], [5.944, 7.411, 15.729], [0.232, 1.041, 13.456], [2.541, 7.923, 14.67], [0.845, 3.093, 12.353], [9.798, 6.004, 17.59]]}, "notes_on_the_results": {"known_limit": "Where our DFT code holds a lanthanide's 4f shell in the core, it uses pslibrary's PAW files with an added f projector. That projector was set by agreement with VASP, so a repeat in VASP isn't wholly independent. "}, "run_times": ["melt and quench of 2 cells with the learned potential PET-MAD, 64 runs (164 atoms): 3,601 to 6,739 s each on 4 vCPUs (AMD EPYC).", "r²SCAN relaxation in VASP, 128 runs (164 atoms): 1,107 to 6,938 s each on 16 vCPUs (AMD EPYC, Intel Xeon).", "HSE06 single point in VASP, 4 runs (164 atoms): 1,391 to 2,169 s each on 16 vCPUs (AMD EPYC, Intel Xeon)."]}